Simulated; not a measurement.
{"formula": "Ti8Mo2Ir", "space_group": "C2/m", "property": "optical response and colour of a metal", "method": {"name": "r²SCAN", "program": "dft", "known_error": "In our tests on 21 metals, its reflectance near 633 nm missed the measured one by 4 percentage points in the median, but by 19 to 28 in copper, TiN and AuAl₂, and in an earlier test by 38 in VN."}, "notes": ["The spectrum is that of independent particles, without local fields or spin–orbit coupling. The free electrons' damping isn't calculated, but taken as 0.1 eV. The transitions between bands are smeared by 0.1 eV, and their lifetimes, which would smooth peaks and dips, are left out.", "A reflectance is a flat surface's at normal incidence, and the colour is that of its mirror reflection in daylight. They and ε are means over polarisations. The film is free-standing and has that mean ε, and the sunlight is AM1.5G. The sphere is far smaller than the wavelength, and a value for a range is a mean over photon energy.", "The lowest plasmon is taken as the first energy at which ε₁ rises through zero with an ε₂ under 2, or under 5 if that zero is sharp. The strongest peak of energy loss can lie far higher. Over 8 eV ε₁ often grazes zero, so the plasmon can be many eV wide, and another zero could have counted. Its energy hasn't been tested against measurement."], "values": {"unscreened_plasma_energy_of_free_electrons_eV": 2.99, "least_unscreened_plasma_energy_over_polarisations_eV": 2.77, "polarisation_of_plasmon_and_onset": "in the direction in which the crystal conducts best", "lowest_plasmon_eV": 10.69, "interband_onset_eV": null, "reflectance_percent": {"450 nm": 53, "550 nm": 55, "633 nm": 56, "650 nm": 56}, "permittivity_at_633_nm": {"ε1": 1.4, "ε2": 24}, "interband_ε2": {"0.5 eV": 92, "0.75 eV": 57, "1 eV": 40, "1.25 eV": 34, "1.5 eV": 33, "2 eV": 24, "3 eV": 19, "5 eV": 10}, "colour_CIELAB": {"L*": 79, "a*": 0, "b*": 2, "C*": 2}, "sunlight_absorbed_by_an_opaque_piece_percent": 40, "daylight_through_a_10_nm_film_percent": 19, "width_of_hyperbolic_range_eV": 0.0, "absorption_of_a_small_sphere_in_water_um2_per_um3": {"400 to 700 nm": 12, "700 to 1350 nm": 4.4}, "mean_interband_ε2_from_800_to_2500_nm": 47}, "structure": {"cell": {"a": 14.918, "b": 4.562, "c": 5.221, "beta": 91.77}, "sites": [["Ti", "4i", 0.0863, 0, 0.4347], ["Ti", "4i", 0.1791, 0, 0.9307], ["Ti", "4i", 0.358, 0, 0.7681], ["Ti", "4i", 0.4537, 0, 0.2635], ["Mo", "4i", 0.2703, 0, 0.3519], ["Ir", "2a", 0, 0, 0]], "relaxed_in": "r²SCAN", "starting_structure": "a calculated one from the Alexandria database"}, "ground_state": {"method": "r²SCAN", "program": "dft", "energy_above_hull_meV_per_atom": 24, "magnetic_order": "none"}, "notes_on_the_results": {"notes": ["The free electrons' plasma energy is 2.99 eV (3.2 along b, 3.0 at 4° from a and 2.8 nearly perpendicular to the ab plane). The plasmon is given for light polarised in the direction in which the crystal conducts best. That polarisation's ε₁ first rises through zero at 1.95 eV, but with an ε₂ of 20 that is too damped to count as a plasmon. The lowest zero that is sharp, or has little loss, is the plasmon at 10.69 eV.", "For light polarised in the direction in which the crystal conducts best, the ε₂ of the transitions between bands is already over 1 at 0.3 eV, the lowest energy that is looked at, so no onset is given. A clear window, in which it stays under 1 just above the plasmon, is looked for only where the plasmon lies under 5 eV.", "At 633 nm, depending on the polarisation, the reflectance runs from 54 to 58%, a contrast of 4 points.", "The absorption of a small sphere of it in water has no strong, clear peak between 0.5 and 5 eV, but rises to 45 μm² per μm³ by 5 eV. The sphere's plasmon needs ε₁ near −3.5 and a small ε₂.", "From 0.63 eV to 1.94 eV, ε₁ is negative for one polarisation and positive for another, and that is the widest of several such stretches. But to count as hyperbolic it has to be larger in size than ε₂ in both, and no such range is 0.05 eV wide. Within that stretch it comes nearest at 1.24 eV, where ε is −6.7 + 31i along b and 8.5 + 41i at 36° from c."]}, "run_times": {"this_property": ["r²SCAN single point with independent-particle optics (11 atoms, 405 k-points, 181 bands, k·p interpolation between the k-points): 60 s on 16 vCPUs (AMD EPYC)."]}}